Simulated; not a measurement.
{"title": "Selective deposition: HfCl₄ [hafnium tetrachloride] on a layer of the inhibitor thiophene on bare Cu(111)", "layer": {"each_molecule_binds_by": "thiophene → C₄H₃S* + ½ H₂", "molecules_in_the_full_cell": 7, "molecules_per_nm2": 4.7, "note": "The layer is taken as given here, whether or not it would form and last at a process's temperature."}, "notation": "A star marks what is bound to the surface, and an inhibitor's group is written as its formula in square brackets.", "series": [{"series": "Selective deposition: HfCl₄ [hafnium tetrachloride] on a layer of thiophene on each surface", "what_changes": "the surface"}, {"series": "Selective deposition: each precursor on a layer of thiophene on bare Cu(111)", "what_changes": "the precursor"}, {"series": "Selective deposition: HfCl₄ [hafnium tetrachloride] on a layer of each inhibitor on bare Cu(111)", "what_changes": "the inhibitor"}], "method": {"slab": "The slab was cut from the bulk crystal, with 4 atomic layers. The lowest 2 are held at the bulk's places. Its pattern was then repeated in a wider cell. Learned potentials proposed the layer's packing. For this record DFT relaxed all but the 54 held atoms of the slab's 164 (Cu₁₀₈C₂₈H₂₁S₇), in a periodic cell of 13.08 by 13.08 Å at 120° (1.48 nm²) that is 27.5 Å high. Those atoms and that height are the full layer's.", "dft": "Plane-wave PAW DFT, with a cutoff of 510 eV (around which the plane waves fade out), a 2×2 mesh of k-points shifted from Γ by 0.5 and 0.5 of a step, Gaussian smearing of 0.2 eV and a dipole correction. Each gas is one molecule in a box, at the same cutoff. Structures were converged on r²SCAN+rVV10's own forces, to 0.05 eV/Å, or at worst 0.1, unless a doubt says otherwise, by our optimiser, in which a learned potential only chooses the next point. Each energy is then a single point with a search for lower electronic states, magnetic ones included. The values in optB88-vdW and rev-vdW-DF2 are such single points on r²SCAN+rVV10's structures, and not those methods' own minima or saddles. The values on a finer k-mesh are single points on the same structures.", "search": "The structures were proposed by the potential PET-MAD (PET-MAD-S 1.6, learned from r²SCAN without spin), with D3(BJ) added. For binding, the whole precursor was dropped on the layer from up to 32 starts, and the lowest were briefly annealed with the layer. A reaction's own start counts as bound too, unless the potential's way in to it has a hump that would hinder it. A lower start behind such a hump is noted, or listed as a reaction if it binds by over 1.8 eV. Each search's energies count from the lowest, in DFT, of a few forms of the layer alone, among them any lower one that it had itself made. These reactions were searched, unless a note says otherwise: the sort that is fastest on the clean face and up to two others, at the roomiest places that the layer leaves, and the likeliest of a few sorts of attack on the inhibitor. For each, the precursor was lowered into the layer from up to 32 starts, held with its bonds half made, and annealed. The lowest structures were climbed to saddles, or scanned along those bonds. Where the top was low, the precursor was also drawn back out by stages, to look for a higher point on its way in. DFT then converged the best path's top and its products, but didn't follow the path between them. A saddle has a negative curvature in DFT along the reacting bonds, and may have soft unstable motions besides. Where none was reached, the top is a structure that springs held, without the springs' energy, which can lie above or below the true saddle. Where the way in has a top too, the values are for the one whose free energy at 500 K is estimated to be higher, and each rate takes whichever is higher by its own method and temperature. A second learned potential also annealed some of the best structures, and its structure is used where DFT found that clearly lower. A lower pose or path, or another reaction altogether, may exist.", "warnings": "The optimiser's points go through the program's interface for dynamics, which can warn of a trajectory's energy whenever the search jumps to an unrelated structure. A real change of electronic state at a given structure shows against its single point, and is then listed as a doubt.", "states": "All of these are r²SCAN+rVV10's, unless a key names another method. An atom's number is its place in the cell, and a bonded neighbour is any atom within about 1.3 times the sum of the covalent radii, which at a saddle can be a mere contact. Energies count from the surface before the step, with any arriving gas far away. The dipole is the whole cell's, and is positive where its positive end is on top. The room above a site is the mean distance to the inhibitors' nearest heavy atom from points 1.5, 3 and 4.5 Å above it, each counted up to 6 Å. Positions are those of the precursor and the atoms that hold it, with the vacuum along +z.", "rates": "Rates are by transition-state theory, from each named method's energies on r²SCAN+rVV10's structures, with a value for each temperature. The spread is the range of the methods' logarithms. rev-vdW-DF2 and optB88-vdW are close kin, so their agreement shows little. Gases are ideal, with their translation, rigid rotation, symmetry number and spin. Vibrations from the clean face are r²SCAN+rVV10's harmonic ones for the same sort of state without the inhibitor, so they leave out any entropy that crowding takes. Estimated vibrations come from a rule of ours, which turns a gas's rigid motions into soft vibrations and is fitted to calculated ones, so their prefactors are only typical ones. On 919 calculated states, most of them outside that fit, it misses the free energy's thermal part by 12% on average (about 13-fold in a rate at 280 °C), and by far more with bulky ligands, so it's shifted to match a like calculated state where there is one. Every site is taken to cover 0.2 nm², to match the calculated one, to ignore its neighbours and to trap each molecule that strikes it while it's empty. Desorption follows from that by detailed balance. “At once” marks a constant over kT/h, about 10¹³ s⁻¹, where this theory fails and no spread is given. A reaction's rate is how fast an unreacted site is converted for good, if that were its only reaction. A product can fall back until its by-product leaves, or until a further step uses it up, which is assumed to take a second. Only the time that a site spends unreacted is counted, so a rate can exceed that step's. The rate includes the wait for a molecule, so it can't exceed the collisions, and methods that all reach that limit may still differ on the barrier. Tunnelling, other conformers and a weakly bound molecule's free gliding are left out, so the spread isn't the whole error. These are single steps on an ideal face, and not rates of growth."}, "known_errors": ["This method's transition states missed our check against measurements: r²SCAN+rVV10 put 18 of 19, mostly of small molecules on silicon and metals, lower against the gas than experiments do, and was off by 0.38 eV on average (76% of their mean size, or 3.7 decades in a rate at 250 °C), and rev-vdW-DF2 by 0.30 eV (59%). A second check judged r²SCAN+rVV10's mean errors by pass marks that we fixed beforehand. Its measurements are mostly of small molecules, and its desorptions mostly of weakly bound ones, near 200 K. The 55 free-energy barriers to desorption from metals were 22% off, mostly too high, which passes, but is no better than guessing one value for all (rev-vdW-DF2 was 30% off, mostly too low, and misses). Without Au and Ag r²SCAN+rVV10's error is 32%, which would miss. The 31 on bare oxides and graphite were 18% off, which passes (rev-vdW-DF2 was 29% off, and misses). The 20 prefactors of desorption were 1.5 decades off, mostly too high, which only just passes, but is no better than guessing one value for all. The 16 free-energy barriers to a first reaction on metals were 26% off, mostly too low, which misses (rev-vdW-DF2 was 26% off, mostly too low, and misses). The 14 free-energy barriers to a layer's decomposition on metals were 51% off, mostly too high, which misses, and is no better than guessing one value for all (rev-vdW-DF2 was 50% off, and misses). The worst was four times too high, in a perfect layer that left its fragments no free site, and 3 more layers gave no value. The 10 chances that a precursor reacts at a collision were 4.2 decades off, too high in 8, which misses, and is no better than guessing one value for all (rev-vdW-DF2 was 4.0 decades off, too high in 8, and misses). About half of those references are our estimates from the dose that saturates a face, whereas the calculation is for its best site. The 12 chances that H₂ or CH₄ reacts at a collision with a metal were 1.6 decades off, too high in 12, which passes (rev-vdW-DF2 was 1.0 decades off, too high in 10, and passes). The 43 full layers' densities were 27% off, which misses. On metals the outcome was right for 42 of 43 molecules that react on heating, and 18 of 27 that leave whole, which misses. Another 5 of its slowest cases hadn't ended. No rate was checked for a precursor of Mo, Ru or Hf, on a native oxide, or for any precursor on a layer.", "The layer is one packing in a small periodic cell, on an ideal slab, and a missing molecule repeats in every cell. A real layer has a range of gaps, and boundaries and dirt, and can spread aside to make room. A co-reactant can also change it, as by hydrolysing a silane's remaining ligands. So these numbers don't say whether a real film grows. No barrier in a layer has been checked against a measurement.", "Forty cases on layers were searched again, from another seed and with twice the effort. In r²SCAN+rVV10, 76 bound states moved by 0.06 eV on average (5% of the binding), and three were lower by 0.2 to 0.9 eV. 126 reactions' tops moved by 0.15 eV (13% of their mean distance from the gas's level): 12 were lower by 0.2 to 1.3 eV, and 14 higher by 0.2 to 1.0. So the fastest rate at 250 °C moved over a hundredfold on 17 of 75 faces. Both searches share their potentials and their rules for sites, and can miss the same path.", "Outside the rates, energies are electronic ones, extrapolated to no smearing, with no zero-point, thermal or entropy terms and no spin–orbit coupling. They hold for this slab and coverage, and the slab's size wasn't varied for this case.", "These are calculated steps on ideal slabs, and no forecast of whether or where a film grows, even where the methods agree. A rule that we built on such steps called 22 of 50 published cases of selective deposition rightly (44%), where always saying “no selectivity” gets 25."], "on_the_full_layer": {"the_layer_alone": {"room_above_the_roomiest_site_Å": 2.2, "work_function_eV": 3.19, "dipole_e_Å": 1.43}, "binding": {"value": {"quantity": "adsorption energy of the whole precursor, which is negative where it binds", "eV": {"r²SCAN+rVV10": -0.55, "optB88-vdW": -0.5, "rev-vdW-DF2": -0.34, "r²SCAN+rVV10 on a finer k-mesh": -0.55}, "agreement": "The slab's 3 methods with dispersion agree on the sign, and span 0.21 eV, or 38% of r²SCAN+rVV10's value."}, "held_by": "bonding of its Hf to an inhibitor's C", "shortest_distances_Å": {"its Hf to an inhibitor's C": 2.85}, "height_of_its_Hf_above_the_undisturbed_layer's_highest_heavy_atom_Å": 2.0, "bader_charge_of_the_bound_molecule_e": -0.08}, "reactions": [{"sort": "scission of its Hf–Cl bond", "equation": "HfCl₄ → HfCl₃* + Cl*", "outcome": "DFT converged a saddle, which in the learned potential leads from the whole precursor to the products.", "doubts": ["Some of these results are doubtful; see the notes after them."], "values": [{"quantity": "energy of the saddle, from the layer and the gas apart", "eV": {"r²SCAN+rVV10": 0.7, "optB88-vdW": 0.74, "rev-vdW-DF2": 0.93, "r²SCAN+rVV10 on a finer k-mesh": 0.72}, "agreement": "The slab's 3 methods with dispersion agree on the sign, and span 0.23 eV, or 33% of r²SCAN+rVV10's value."}, {"quantity": "barrier, from the bound precursor to the saddle", "eV": {"r²SCAN+rVV10": 1.25, "optB88-vdW": 1.25, "rev-vdW-DF2": 1.27, "r²SCAN+rVV10 on a finer k-mesh": 1.28}, "agreement": "The slab's 3 methods with dispersion span 0.02 eV, or 2% of r²SCAN+rVV10's value."}, {"quantity": "that top less the same reaction's on the clean face, each from its own reactants apart, in its own cell and at its own best site, which needn't be the same one", "eV": {"r²SCAN+rVV10": 1.81, "optB88-vdW": 1.45, "rev-vdW-DF2": 1.57}, "agreement": "The slab's 3 methods with dispersion agree on the sign, and span 0.36 eV, or 20% of r²SCAN+rVV10's value."}, {"quantity": "reaction energy with all the products on the surface, from the layer and the gas apart", "eV": {"r²SCAN+rVV10": 0.59, "optB88-vdW": 0.78, "rev-vdW-DF2": 0.89, "r²SCAN+rVV10 on a finer k-mesh": 0.62}, "agreement": "The slab's 3 methods with dispersion agree on the sign, and span 0.30 eV, or 51% of r²SCAN+rVV10's value."}], "states": [{"state": "the reaction's top", "energy_eV": 0.7, "lengths_Å": {"Hf165–Cl167": 3.69, "Cl167–Cu87": 2.22}, "height_of_its_Hf_above_the_undisturbed_layer's_highest_heavy_atom_Å": 0.4, "bonded_neighbours_Å": {"Cu87": "Cl167 2.22, 9 Cu at 2.44 to 2.58", "Hf165": "Cl166 2.35, Cl168 2.35, Cl169 2.39, C158 2.53, C157 2.56, C161 2.65, C159 2.78, S152 2.79, S160 2.87", "Cl167": "Cu87 2.22, Cu86 2.49"}, "bader_charges_e": {"Cu87": 0.15, "Hf165": 2.34, "Cl167": -0.59}, "work_function_eV": 4.13, "dipole_e_Å": 0.67}, {"state": "the products on the surface", "energy_eV": 0.59, "lengths_Å": {"Hf165–Cl167": 4.33, "Cl167–Cu87": 2.25}, "height_of_its_Hf_above_the_undisturbed_layer's_highest_heavy_atom_Å": 0.5, "bonded_neighbours_Å": {"Cu87": "Cl167 2.25, 9 Cu at 2.42 to 2.63", "Hf165": "Cl166 2.35, Cl168 2.37, Cl169 2.37, C157 2.44, C161 2.49, C158 2.56, S152 2.81, S160 2.91", "Cl167": "Cu87 2.25, Cu86 2.39, Cu84 2.42"}, "bader_charges_e": {"Cu87": 0.16, "Hf165": 2.32, "Cl167": -0.55}, "work_function_eV": 4.16, "dipole_e_Å": 0.65}], "positions_Å": {"the reaction's top": "Cu86 0.66 1.25 12.30; Cu87 2.91 2.51 12.08; Hf165 4.63 2.93 16.73; Cl166 2.35 2.81 17.30; Cl167 2.23 1.93 14.12; Cl168 5.57 4.57 18.14; Cl169 4.95 1.20 18.35"}, "notes_on_the_results": {"doubts": ["The search moved inhibitors by up to 2.5 Å across the face, and the energies include that. No barrier to those moves was calculated, so the layer may block more than this shows."]}}, {"sort": "an attack at the S that anchors the inhibitor, with a ligand going to the face's Cu", "equation": "[C₄H₃S]* + HfCl₄ → Cl* + [C₄H₃S]HfCl₃*", "outcome": "Its products didn't keep their bonds as DFT relaxed them."}], "rates": {"celsius": [150, 250, 350], "gas_pressure_Pa": 10, "log10_collisions_with_a_site_per_second": [4.2, 4.1, 4.1], "the_whole_molecule": {"vibrations": "estimated", "entropy_of_adsorption_J_per_mol_K_at_250_C_and_1_bar": -171, "desorption": {"log10_prefactor_per_second_at_250_C": 16.8, "arrhenius_activation_energy_eV_at_250_C": {"r²SCAN+rVV10": 0.48, "optB88-vdW": 0.44}, "log10_rate_constant_per_second": {"r²SCAN+rVV10": [11.1, 12.2, 12.9], "rev-vdW-DF2": ["at once", "at once", "at once"], "optB88-vdW": [11.6, 12.6, "at once"]}}, "log10_share_of_sites_taken_if_it_did_not_react": {"r²SCAN+rVV10": [-6.9, -8.1, -8.8], "rev-vdW-DF2": [-9.3, -10.0, -10.5], "optB88-vdW": [-7.4, -8.5, -9.2], "spread": [2.4, 1.9, 1.7]}}, "reactions": [{"equation": "HfCl₄ → HfCl₃* + Cl*", "note": "By r²SCAN+rVV10 at 150 °C its product mostly falls back, so its rate rests on the assumed further step, and would be higher if that is quicker.", "vibrations": "from the clean face and estimated", "over_its_transition_state_from_the_bound_molecule": {"log10_prefactor_per_second_at_250_C": 13.1, "arrhenius_activation_energy_eV_at_250_C": {"r²SCAN+rVV10": 1.29, "rev-vdW-DF2": 1.32, "optB88-vdW": 1.29}, "log10_rate_constant_per_second": {"r²SCAN+rVV10": [-2.3, 0.6, 2.6], "rev-vdW-DF2": [-2.6, 0.4, 2.5], "optB88-vdW": [-2.3, 0.7, 2.7], "spread": [0.3, 0.3, 0.2]}}, "log10_reverse_rate_constant_per_second": {"r²SCAN+rVV10": [10.9, 11.1, 11.3], "rev-vdW-DF2": [11.8, 11.9, 12.0], "optB88-vdW": [12.7, 12.6, 12.6], "spread": [1.8, 1.5, 1.3]}, "log10_rate_of_first_reaching_its_product_per_site_per_second": {"r²SCAN+rVV10": [-9.2, -7.4, -6.2], "rev-vdW-DF2": [-11.9, -9.6, -8.0], "optB88-vdW": [-9.7, -7.8, -6.5], "spread": [2.7, 2.2, 1.8]}, "log10_rate_per_site_per_second": {"r²SCAN+rVV10": [-20.1, -18.6, -17.5], "rev-vdW-DF2": [-23.7, -21.5, -20.0], "optB88-vdW": [-22.4, -20.4, -19.1], "spread": [3.6, 2.9, 2.5]}}]}}, "on_the_layer_with_one_molecule_missing": {"the_layer_alone": {"room_above_the_roomiest_site_Å": 2.9, "work_function_eV": 3.3, "dipole_e_Å": 1.34}, "binding": {"doubts": ["Some of these results are doubtful; see the notes after them."], "value": {"quantity": "adsorption energy of the whole precursor, which is negative where it binds", "eV": {"r²SCAN+rVV10": -0.61, "optB88-vdW": -0.43, "rev-vdW-DF2": -0.3, "r²SCAN+rVV10 on a finer k-mesh": -0.59}, "agreement": "The slab's 3 methods with dispersion agree on the sign, and span 0.31 eV, or 51% of r²SCAN+rVV10's value."}, "held_by": "bonding of its Hf to an inhibitor's S, bonding of its Hf to an inhibitor's C and bonding of its Cl to the face's Cu", "shortest_distances_Å": {"its Hf to an inhibitor's C": 2.53, "its Hf to an inhibitor's S": 2.69}, "height_of_its_Hf_above_the_undisturbed_layer's_highest_heavy_atom_Å": -0.4, "bader_charge_of_the_bound_molecule_e": -0.26, "notes_on_the_results": {"doubts": ["The search moved inhibitors by up to 3.3 Å across the face, and the energies include that. No barrier to those moves was calculated, so the layer may block more than this shows."]}}, "reactions": [{"sort": "scission of its Hf–Cl bond", "equation": "HfCl₄ → HfCl₃* + Cl*", "outcome": "DFT converged a saddle.", "doubts": ["Some of these results are doubtful; see the notes after them."], "values": [{"quantity": "energy of the saddle, from the layer and the gas apart", "eV": {"r²SCAN+rVV10": -0.43, "optB88-vdW": -0.33, "rev-vdW-DF2": -0.17, "r²SCAN+rVV10 on a finer k-mesh": -0.42}, "agreement": "The slab's 3 methods with dispersion agree on the sign, and span 0.26 eV, or 60% of r²SCAN+rVV10's value."}, {"quantity": "barrier, from the bound precursor to the saddle", "eV": {"r²SCAN+rVV10": 0.18, "optB88-vdW": 0.1, "rev-vdW-DF2": 0.13, "r²SCAN+rVV10 on a finer k-mesh": 0.17}, "agreement": "The slab's 3 methods with dispersion span 0.08 eV, or 44% of r²SCAN+rVV10's value."}, {"quantity": "that top less the same reaction's on the clean face, each from its own reactants apart, in its own cell and at its own best site, which needn't be the same one", "eV": {"r²SCAN+rVV10": 0.68, "optB88-vdW": 0.37, "rev-vdW-DF2": 0.47}, "agreement": "The slab's 3 methods with dispersion agree on the sign, and span 0.31 eV, or 46% of r²SCAN+rVV10's value."}, {"quantity": "reaction energy with all the products on the surface, from the layer and the gas apart", "eV": {"r²SCAN+rVV10": -0.48, "optB88-vdW": -0.36, "rev-vdW-DF2": -0.2, "r²SCAN+rVV10 on a finer k-mesh": -0.48}, "agreement": "The slab's 3 methods with dispersion agree on the sign, and span 0.28 eV, or 58% of r²SCAN+rVV10's value."}], "states": [{"state": "the reaction's top", "energy_eV": -0.43, "lengths_Å": {"Hf157–Cl159": 3.21, "Cl159–Cu84": 2.39}, "height_of_its_Hf_above_the_undisturbed_layer's_highest_heavy_atom_Å": -0.2, "bonded_neighbours_Å": {"Cu84": "Cl159 2.39, 9 Cu at 2.47 to 2.56", "Hf157": "Cl158 2.33, Cl161 2.34, Cl160 2.35, C150 2.53, C151 2.53, C149 2.63, C153 2.64, S152 2.66", "Cl159": "Cu84 2.39, Cu83 2.44, Cu82 2.64"}, "bader_charges_e": {"Cu84": 0.12, "Hf157": 2.34, "Cl159": -0.61}, "work_function_eV": 3.67, "dipole_e_Å": 1.04}, {"state": "the products on the surface", "energy_eV": -0.48, "lengths_Å": {"Hf157–Cl159": 4.03, "Cl159–Cu84": 2.43}, "height_of_its_Hf_above_the_undisturbed_layer's_highest_heavy_atom_Å": 0.0, "bonded_neighbours_Å": {"Cu84": "Cl159 2.43, 9 Cu at 2.46 to 2.57", "Hf157": "Cl158 2.32, Cl160 2.33, Cl161 2.34, C150 2.52, C153 2.55, C149 2.57, C151 2.58, S152 2.66", "Cl159": "Cu83 2.37, Cu82 2.38, Cu84 2.43"}, "bader_charges_e": {"Cu84": 0.11, "Hf157": 2.33, "Cl159": -0.58}, "work_function_eV": 3.61, "dipole_e_Å": 1.09}], "positions_Å": {"the reaction's top": "Cu82 -1.46 5.04 12.12; Cu83 -1.47 2.49 12.15; Cu84 0.73 3.78 12.13; Hf157 1.73 2.48 16.09; Cl158 0.73 0.61 15.11; Cl159 -0.57 3.58 14.13; Cl160 2.64 1.19 17.84; Cl161 0.25 3.69 17.45"}, "notes_on_the_results": {"doubts": ["Its saddle wasn't followed down to the reactants and the products.", "The search moved inhibitors by up to 3.3 Å across the face, and the energies include that. No barrier to those moves was calculated, so the layer may block more than this shows."]}}, {"sort": "an attack at the S that anchors the inhibitor, with a ligand going to the face's Cu", "equation": "[C₄H₃S]* + HfCl₄ → Cl* + [C₄H₃S]HfCl₃*", "outcome": "Its products didn't keep their bonds as DFT relaxed them."}], "rates": {"celsius": [150, 250, 350], "gas_pressure_Pa": 10, "log10_collisions_with_a_site_per_second": [4.2, 4.1, 4.1], "the_whole_molecule": {"vibrations": "estimated", "entropy_of_adsorption_J_per_mol_K_at_250_C_and_1_bar": -171, "desorption": {"log10_prefactor_per_second_at_250_C": 16.8, "arrhenius_activation_energy_eV_at_250_C": {"r²SCAN+rVV10": 0.55}, "log10_rate_constant_per_second": {"r²SCAN+rVV10": [10.3, 11.5, 12.4], "rev-vdW-DF2": ["at once", "at once", "at once"], "optB88-vdW": [12.5, "at once", "at once"]}}, "log10_share_of_sites_taken_if_it_did_not_react": {"r²SCAN+rVV10": [-6.1, -7.4, -8.3], "rev-vdW-DF2": [-9.8, -10.4, -10.8], "optB88-vdW": [-8.3, -9.2, -9.8], "spread": [3.7, 3.0, 2.5]}}, "reactions": [{"equation": "HfCl₄ → HfCl₃* + Cl*", "note": "By r²SCAN+rVV10 at 150 °C its product mostly falls back, so its rate rests on the assumed further step, and would be higher if that is quicker, as when its parts move apart on the metal or one of them desorbs.", "vibrations": "from the clean face and estimated", "over_its_transition_state_from_the_bound_molecule": {"log10_prefactor_per_second_at_250_C": 13.1, "arrhenius_activation_energy_eV_at_250_C": {"r²SCAN+rVV10": 0.23, "rev-vdW-DF2": 0.18, "optB88-vdW": 0.14}, "log10_rate_constant_per_second": {"r²SCAN+rVV10": [10.4, 10.9, 11.3], "rev-vdW-DF2": [11.0, 11.4, 11.7], "optB88-vdW": [11.4, 11.8, 12.0], "spread": [1.0, 0.9, 0.7]}}, "log10_reverse_rate_constant_per_second": {"r²SCAN+rVV10": [11.6, 11.7, 11.8], "rev-vdW-DF2": [11.9, 11.9, 12.0], "optB88-vdW": [12.0, 12.0, 12.0], "spread": [0.4, 0.3, 0.2]}, "log10_rate_of_first_reaching_its_product_per_site_per_second": {"r²SCAN+rVV10": [3.9, 3.4, 2.9], "rev-vdW-DF2": [1.2, 1.0, 0.9], "optB88-vdW": [3.1, 2.5, 2.2], "spread": [2.7, 2.4, 2.0]}, "log10_rate_per_site_per_second": {"r²SCAN+rVV10": [-7.4, -8.3, -8.9], "rev-vdW-DF2": [-10.7, -11.0, -11.1], "optB88-vdW": [-8.8, -9.5, -9.9], "spread": [3.3, 2.7, 2.2]}}]}}, "run_times": ["annealing of the layer with the learned potential PET-MAD and D3(BJ), 2 runs (156 to 164 atoms): 727 to 735 s each on 16 vCPUs (AMD EPYC).", "search for the precursor's poses on the layer with the learned potential PET-MAD and D3(BJ), 2 runs (161 to 169 atoms): 780 to 1,307 s each on 16 vCPUs (AMD EPYC, Intel Xeon).", "search for the precursor's reaction in the layer with the learned potential PET-MAD and D3(BJ), 4 runs (161 to 169 atoms): 2,581 to 6,650 s each on 16 vCPUs (AMD EPYC, Intel Xeon).", "r²SCAN+rVV10 relaxation of a molecule in the DFT code, with the learned potential PET-MAD choosing the steps (5 atoms): 25 s on 8 vCPUs (AMD EPYC).", "r²SCAN+rVV10 single point of a molecule in the DFT code, with a search for lower electronic states, 2 runs (5 atoms): 30 to 46 s each on 8 vCPUs (AMD EPYC, Intel Xeon).", "r²SCAN+rVV10 relaxation, with the learned potential PET-MAD choosing the steps, 15 runs (156 to 169 atoms): 69 to 1,784 s each on 16 vCPUs (AMD EPYC, Intel Xeon).", "anneals by molecular dynamics, and relaxations with a learned potential, and not DFT, 8 runs (161 to 169 atoms): 130 to 216 s each on one shared H100.", "r²SCAN+rVV10 single point, with a search for lower electronic states, 11 runs (156 to 169 atoms): 1,375 to 9,577 s each on 16 vCPUs (AMD EPYC, Intel Xeon).", "r²SCAN+rVV10 search for a saddle in the DFT code, with the learned potential PET-MAD choosing the steps, 5 runs (161 to 169 atoms): 655 to 6,473 s each on 16 vCPUs (AMD EPYC, Intel Xeon).", "rev-vdW-DF2 single point, with a search for lower electronic states, 5 runs (156 to 169 atoms): 582 to 1,383 s each on 16 vCPUs (AMD EPYC, Intel Xeon).", "optB88-vdW single point, with a search for lower electronic states, 5 runs (156 to 169 atoms): 628 to 5,456 s each on 16 vCPUs (AMD EPYC, Intel Xeon).", "r²SCAN+rVV10 single point, with a search for lower electronic states, 10 runs (156 to 169 atoms): 897 to 3,547 s each on 60 vCPUs (AMD EPYC, Intel Xeon).", "rev-vdW-DF2 single point of a molecule in the DFT code, with a search for lower electronic states (5 atoms): 24 s on 8 vCPUs (AMD EPYC).", "optB88-vdW single point of a molecule in the DFT code, with a search for lower electronic states (5 atoms): 24 s on 8 vCPUs (AMD EPYC).", "a run of the DFT code that needed more memory, 10 runs (161 to 169 atoms): 936 to 3,485 s each on 16 vCPUs (AMD EPYC, Intel Xeon).", "rev-vdW-DF2 single point, with a search for lower electronic states, 5 runs (161 to 169 atoms): 357 to 1,367 s each on 32 vCPUs (AMD EPYC, Intel Xeon).", "optB88-vdW single point, with a search for lower electronic states, 5 runs (161 to 169 atoms): 462 to 1,227 s each on 32 vCPUs (AMD EPYC, Intel Xeon)."]}